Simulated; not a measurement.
{"molecule": "Ru(acac)", "what": "How (acetylacetonato)ruthenium ionises, takes up an electron and breaks into ions, in the gas", "formula": "C5H7O2Ru", "ligands": {"acac": "acetylacetonato"}, "about": "Each species is calculated as one molecule in vacuum, in its lowest form found. Molecules are chosen to fill series, and some have never been made.", "series": ["The ions of M(acac), in the gas", "The ions of RuX, in the gas", "The ions of Ru(acac)ₙ, in the gas", "The ions of Ru(acac)(CO)ₙ, in the gas", "Ions by the loss of acac from M(acac), in the gas", "Ions by the loss of X from RuX, in the gas", "Ions by the loss of acac from Ru(acac)ₙ, in the gas", "Ions by the loss of acac from Ru(acac)(CO)ₙ, in the gas"], "method": {"program": "PySCF 2.15.1, with density fitting. Our own code converges most of its orbitals, by direct minimisation, moves the atoms, and does some of its sums in a faster order.", "structures": "Relaxed in ωB97X-D3(BJ) and def2-TZVP (def2-SVP on C and H past 12 atoms), with core potentials beyond Kr, and with diffuse s and p functions for an anion. Differences of its forces gave the harmonic vibrations. Hirshfeld's charges and spins rest on spherical, spin-restricted Hartree–Fock atoms in their ground configurations, with fractional fillings.", "search": "A neutral's shapes, conformers and spins were searched with the learned potential OrbMol-v2, and then with DFT. Each ion was relaxed in its likely spins, first in def2-SVP, from the neutral's structure, from forms that the potential proposed and, with up to 8 atoms, from stretched and bent ones. It's the lowest form that any start reached, even if its bonds changed. Other isomers weren't searched for, and may lie lower.", "energies": "Differences of single points on those structures, with all electrons and scalar relativity (X2C), in x2c-TZVPPall with diffuse s, p and d functions (on H, x2c-TZVPall with a diffuse s). Each electronic state is the lowest found in ωB97X-D3(BJ), and the other methods start from it. Open shells are unrestricted, and so is a singlet where that was found to lower it. The main method is ωB97M-V, whose VV10 term is added after convergence, and B2GP-PLYP is a double hybrid. Each species has the spin that is lowest in ωB97M-V, unless all three other functionals put another lower. PBE0, and r²SCAN more so, tend to spread a hole or an extra electron too widely, which makes such ions too stable. An anion counts only if it holds its electron, in ωB97M-V and at its own structure, since the energy of one that doesn't depends on the basis.", "CCSD(T)": "On BHandHLYP's determinant of the same state, in x2c-QZVPPall with diffuse s to f functions (on H, x2c-TZVPPall with diffuse s and p). The empty orbitals are cut to the natural ones with fillings over about 10⁻⁴, and MP2 adds the rest. The valence is correlated, with the outer core of groups 1 to 12 and the filled d shell of groups 13 and 14. It isn't extrapolated to a complete basis.", "shared_terms": "Every method's value includes the same spin–orbit shift, from two-component X2C with Boettger's screening, in a split-valence basis, with 30% exact and 70% non-collinear Slater exchange, whose spin part is scaled where a transition metal's spin would otherwise change. In tests that scaling itself lowered a state by up to 0.14 eV (2% of an ionisation energy), and which states had it isn't recorded. The shift can also miss much of a degenerate level's lowering, which matters most in small radicals of heavy metals. Adiabatic values and thresholds are for 0 K, with the same unscaled zero-point energies. Vertical ones have none. An affinity is positive where the anion lies below the neutral.", "neutrals_whose_search_was_refined_in_PBE0-D3(BJ)_in_dft": ["Ru(acac)", "acac"]}, "checks_against_measurements": ["On 24 measured vertical ionisation energies of transition metals' compounds (d⁰ and d¹⁰ halides and oxides, metallocenes and two carbonyls), ωB97M-V is off by a mean of 0.22 eV (2.3%), which passes the limit of 5% that was set beforehand, as do its trends. It had no case like this one, so this counts as unchecked.", "On 23 measured adiabatic ionisation energies of transition metals' compounds (small oxides, carbonyls, Cp compounds and three monofluorides), ωB97M-V is off by a mean of 0.22 eV (2.9%), which passes the limit of 5% that was set beforehand, as do its trends. It had no case like this one, so this counts as unchecked.", "On 36 measured adiabatic electron affinities of transition metals' compounds (mostly oxides and carbonyls, with only two halides), ωB97M-V is off by a mean of 0.20 eV (9.8%), which passes the limit of 12% that was set beforehand, as do its trends. It had no case like this one, so this counts as unchecked.", "On 14 measured vertical detachment energies (two thirds of them of metal halides' closed-shell anions), ωB97M-V is off by a mean of 0.13 eV (2.7%), but that is too few to judge. It gave no value for 1 more. Its mean signed error is -2.0%, and its largest is 0.22 eV. Its differences between related molecules are 17% off, and 5 of the 5 that are clearly not zero have the right sign. The other methods' mean errors are PBE0-D3(BJ) 11.1% on 14, r²SCAN-D4 15.0% on 14, B2GP-PLYP-D3(BJ) 5.4% on 14, CCSD(T) 1.2% on 14.", "On 16 measured thresholds of dissociative ionisation (of halomethanes, three hydrides and three carbonyls), ωB97M-V is off by a mean of 0.25 eV (2.1%), which passes the limit of 3% that was set beforehand, as do its trends. It had no case like this one, so this counts as unchecked.", "Vertical affinities and the other thresholds have no check of their own."], "check_of_the_search": "120 of these molecules, of up to 25 atoms, were drawn at random and calculated again from other starts, with twice the search. Of 63 main-group ones, 59 kept their ionisation energies and adiabatic affinity within 0.05 eV (about 0.5% of an ionisation energy), and in 1 a value changed by over 0.2 eV or only one search found the ion. Of 57 with a transition metal, 54 kept their ionisation energies and adiabatic affinity within 0.05 eV (about 0.5% of an ionisation energy), and in none a value changed by over 0.2 eV or only one search found the ion.", "check_in_a_second_code": "Psi4 1.11 repeated ωB97M-V's single points for 56 small molecules drawn at random, from its own first guess and with no search for the electronic state. Of 99 adiabatic ionisation energies and affinities, 88 agree within 0.02 eV (about 0.2% of an ionisation energy, or 1% of an affinity), and 9 differ by over 0.1 eV. In 8 of those Psi4's total energies are the higher, as they would be if it stopped in a higher state. The median difference is 0.3 meV. ", "doubts": ["One determinant may give only part of the spin–orbit lowering of the free Ru, so thresholds that produce it may be too high.", "One determinant may give only part of the spin–orbit lowering of the free Ru⁺, so thresholds that produce it may be too high.", "One determinant may give only part of the spin–orbit lowering of the free Ru⁻, so thresholds that produce it may be too high.", "Some of these results are doubtful; see the notes after them."], "ionisation": {"vertical_ionisation_energy": {"eV": {"ωB97M-V": 6.6, "PBE0-D3(BJ)": 6.47, "r²SCAN-D4": 6.45, "B2GP-PLYP-D3(BJ)": 6.57, "CCSD(T)": 6.59}, "agreement": "They agree on its sign, and span 0.15 eV (2% of ωB97M-V's).", "of_which_eV": {"spin–orbit": 0.0}}, "adiabatic_ionisation_energy": {"eV": {"ωB97M-V": 6.54, "PBE0-D3(BJ)": 6.4, "r²SCAN-D4": 6.38, "B2GP-PLYP-D3(BJ)": 6.49, "CCSD(T)": 6.52}, "agreement": "They agree on its sign, and span 0.16 eV (2% of ωB97M-V's).", "of_which_eV": {"zero-point": 0.0, "spin–orbit": 0.01}}, "the_ion's_relaxation_from_the_neutral's_structure_in_ωB97M-V_eV": -0.07, "the_orbital_that_is_emptied_in_ωB97M-V": {"percent_on": {"Ru 4d": 92, "O 2p": 5}, "rms_radius_Å": 1.2, "without_that_electron_it_is_a": "triplet"}}, "attachment": {"vertical_electron_affinity": {"eV": {"ωB97M-V": 0.15, "PBE0-D3(BJ)": 0.33, "r²SCAN-D4": 0.54, "B2GP-PLYP-D3(BJ)": 0.21, "CCSD(T)": 0.49}, "agreement": "They agree on its sign, and span 0.39 eV (260% of ωB97M-V's).", "of_which_eV": {"spin–orbit": -0.02}}, "adiabatic_electron_affinity": {"eV": {"ωB97M-V": 0.54, "PBE0-D3(BJ)": 0.69, "r²SCAN-D4": 0.81, "B2GP-PLYP-D3(BJ)": 0.69, "CCSD(T)": 0.81}, "agreement": "They agree on its sign, and span 0.27 eV (50% of ωB97M-V's).", "of_which_eV": {"zero-point": 0.06, "spin–orbit": -0.04}}, "anion's_vertical_detachment_energy": {"eV": {"ωB97M-V": 0.67, "PBE0-D3(BJ)": 0.9, "r²SCAN-D4": 1.17, "B2GP-PLYP-D3(BJ)": 0.84, "CCSD(T)": 1.01}, "agreement": "They agree on its sign, and span 0.50 eV (75% of ωB97M-V's).", "of_which_eV": {"spin–orbit": -0.14}}, "the_ion's_relaxation_from_the_neutral's_structure_in_ωB97M-V_eV": -0.35, "the_extra_electron's_orbital_in_the_relaxed_anion_in_ωB97M-V": {"percent_on": {"Ru 5s": 77, "beyond the free atoms' filled and partly filled shells": 16}, "rms_radius_Å": 2.4, "without_that_electron_it_is_a": "quartet"}}, "breaking": {"a_threshold_is": "The least energy that an electron has to bring, for two parts at rest in their lowest forms. An ion can appear later than that, since no barrier or rate of breaking is calculated, and attachment happens only at the molecule's resonances, which aren't calculated either. A negative threshold means that the step gives out energy. To break a bond into neutrals or an ion pair, an electron usually has to excite the molecule first, which can take several eV more than the energy given. Only the breaks that are listed were calculated, and another, such as one within a ligand or the loss of H2 or HX, may need less.", "breaks": [{"parts": [{"species": "Ru", "name": "ruthenium atom", "spins": {"Ru": "quintet", "Ru⁺": "quartet", "Ru⁻": "quartet"}, "in_ωB97M-V_eV": {"adiabatic ionisation energy": 6.88, "adiabatic electron affinity": 0.95}}, {"species": "acac", "name": "the neutral radical of the acetylacetonato ligand", "spins": {"acac": "doublet", "acac⁺": "singlet", "acac⁻": "singlet"}, "in_ωB97M-V_eV": {"adiabatic ionisation energy, to acac⁺ (rearranged)": 8.28, "adiabatic electron affinity": 2.71}, "notes": ["acac⁺ has 1 new O–C contact at a bonding distance (1.54 Å).", "In the search's def2-SVP, the lowest form with the neutral's bonds is a triplet 1.3 eV higher, which may not be a minimum."]}], "thresholds": [{"bond dissociation energy at 0 K": "Ru(acac) → Ru + acac", "eV": {"ωB97M-V": 3.47, "PBE0-D3(BJ)": 3.21, "r²SCAN-D4": 3.41, "B2GP-PLYP-D3(BJ)": 3.38, "CCSD(T)": 3.32}, "agreement": "They agree on its sign, and span 0.26 eV (7% of ωB97M-V's).", "of_which_eV": {"zero-point": -0.11, "spin–orbit": 0.03}}, {"dissociative ionisation": "e⁻ + Ru(acac) → Ru⁺ + acac + 2 e⁻", "eV": {"ωB97M-V": 10.35, "PBE0-D3(BJ)": 10.52, "r²SCAN-D4": 10.92, "B2GP-PLYP-D3(BJ)": 10.53, "CCSD(T)": 10.53}, "agreement": "They agree on its sign, and span 0.57 eV (6% of ωB97M-V's).", "of_which_eV": {"zero-point": -0.11, "spin–orbit": -0.12}, "dissociation_energy_of_Ru(acac)⁺_into_these_in_ωB97M-V_eV": 3.81}, {"dissociative ionisation": "e⁻ + Ru(acac) → Ru + acac⁺ (rearranged) + 2 e⁻", "eV": {"ωB97M-V": 11.75, "PBE0-D3(BJ)": 11.58, "r²SCAN-D4": 11.83, "B2GP-PLYP-D3(BJ)": 11.69, "CCSD(T)": 11.69}, "agreement": "They agree on its sign, and span 0.25 eV (2% of ωB97M-V's).", "of_which_eV": {"zero-point": -0.08, "spin–orbit": 0.03}, "dissociation_energy_of_Ru(acac)⁺_into_these_in_ωB97M-V_eV": 5.21}, {"dissociative attachment": "e⁻ + Ru(acac) → Ru⁻ + acac", "eV": {"ωB97M-V": 2.52, "PBE0-D3(BJ)": 2.43, "r²SCAN-D4": 2.57, "B2GP-PLYP-D3(BJ)": 2.52, "CCSD(T)": 2.29}, "agreement": "They agree on its sign, and span 0.28 eV (11% of ωB97M-V's).", "of_which_eV": {"zero-point": -0.11, "spin–orbit": 0.02}, "dissociation_energy_of_Ru(acac)⁻_into_these_in_ωB97M-V_eV": 3.06}, {"dissociative attachment": "e⁻ + Ru(acac) → Ru + acac⁻", "eV": {"ωB97M-V": 0.75, "PBE0-D3(BJ)": 0.52, "r²SCAN-D4": 0.7, "B2GP-PLYP-D3(BJ)": 0.57, "CCSD(T)": 0.57}, "agreement": "They agree on its sign, and span 0.23 eV (31% of ωB97M-V's).", "of_which_eV": {"zero-point": -0.1, "spin–orbit": 0.03}, "dissociation_energy_of_Ru(acac)⁻_into_these_in_ωB97M-V_eV": 1.3}, {"ion pair": "e⁻ + Ru(acac) → Ru⁺ + acac⁻ + e⁻", "eV": {"ωB97M-V": 7.63, "PBE0-D3(BJ)": 7.83, "r²SCAN-D4": 8.21, "B2GP-PLYP-D3(BJ)": 7.72, "CCSD(T)": 7.78}, "agreement": "They agree on its sign, and span 0.58 eV (8% of ωB97M-V's).", "of_which_eV": {"zero-point": -0.1, "spin–orbit": -0.12}}]}], "notes": ["In ωB97M-V the lowest dissociative ionisation here is e⁻ + Ru(acac) → Ru⁺ + acac + 2 e⁻, at 10.35 eV. It's the lowest in the other methods too.", "In ωB97M-V the lowest dissociative attachment here is e⁻ + Ru(acac) → Ru + acac⁻, at 0.75 eV. It's the lowest in the other methods too."]}, "structures": [{"species": "Ru(acac)", "spin": "doublet", "⟨S²⟩_in_ωB97M-V": 0.75, "spins_relaxed": ["doublet", "quartet"], "electronic_energies_of_other_low_spins_over_this_one_eV": {"quartet": {"ωB97M-V": 0.14, "PBE0-D3(BJ)": 0.11, "r²SCAN-D4": 0.2, "B2GP-PLYP-D3(BJ)": 0.08}}, "in_ωB97X-D3(BJ)": {"parts": [{"part": "Ru", "count": 1, "Hirshfeld_charge_e": 0.27, "Hirshfeld_spin": 1.0}, {"part": "acac", "count": 1, "distances_Å": {"Ru–O": [1.961, 1.961]}, "Hirshfeld_charge_e": -0.27, "Hirshfeld_spin": 0.0}], "angles_degrees": {"O–Ru–O": [99]}, "zero_point_energy_eV": 3.092, "atoms_Å": "Ru 0.000 0.000 0.000; C -2.562 -3.225 -0.914; C -1.993 -1.828 -0.845; O -0.895 -1.734 -0.198; C -2.676 -0.767 -1.472; C -2.312 0.594 -1.527; C -3.195 1.573 -2.263; O -1.269 1.112 -1.000; H -2.734 -3.599 0.107; H -1.828 -3.895 -1.388; H -3.504 -3.265 -1.477; H -3.604 -1.032 -1.981; H -4.078 1.091 -2.701; H -2.614 2.059 -3.061; H -3.521 2.363 -1.568"}}, {"species": "Ru(acac)⁺", "spin": "triplet", "⟨S²⟩_in_ωB97M-V": 2.01, "spins_relaxed": ["singlet", "triplet", "quintet"], "electronic_energies_of_other_low_spins_over_this_one_eV": {"singlet": {"ωB97M-V": 0.36, "PBE0-D3(BJ)": 0.38, "r²SCAN-D4": 0.32, "B2GP-PLYP-D3(BJ)": 0.42, "note": "This is a mixture of spins (⟨S²⟩ is 1.00 in ωB97M-V), so the pure singlet's gap may differ much. It's probably about twice as large."}, "quintet": {"ωB97M-V": 0.45, "PBE0-D3(BJ)": 0.37, "r²SCAN-D4": 0.38, "B2GP-PLYP-D3(BJ)": 0.39}}, "starts_relaxed": {"by the learned potential": 46, "by DFT": 6}, "in_ωB97X-D3(BJ)": {"parts": [{"part": "Ru", "count": 1, "Hirshfeld_charge_e": 0.81, "Hirshfeld_spin": 1.92}, {"part": "acac", "count": 1, "distances_Å": {"Ru–O": [1.911, 1.911]}, "Hirshfeld_charge_e": 0.18, "Hirshfeld_spin": 0.08}], "angles_degrees": {"O–Ru–O": [98]}, "zero_point_energy_eV": 3.088, "atoms_Å": "Ru 0.000 0.000 0.000; C -2.520 -3.221 -0.870; C -2.003 -1.816 -0.837; O -0.884 -1.683 -0.191; C -2.693 -0.769 -1.464; C -2.320 0.581 -1.514; C -3.158 1.596 -2.227; O -1.249 1.073 -0.970; H -2.647 -3.585 0.161; H -1.772 -3.868 -1.356; H -3.472 -3.293 -1.407; H -3.622 -1.035 -1.969; H -4.058 1.148 -2.664; H -2.557 2.065 -3.021; H -3.445 2.390 -1.520"}}, {"species": "Ru(acac)⁻", "spin": "quintet", "⟨S²⟩_in_ωB97M-V": 6.01, "spins_relaxed": ["singlet", "triplet", "quintet"], "electronic_energies_of_other_low_spins_over_this_one_eV": {"triplet": {"ωB97M-V": 0.2, "PBE0-D3(BJ)": 0.3, "r²SCAN-D4": 0.32, "B2GP-PLYP-D3(BJ)": 0.35, "note": "This is a mixture of spins (⟨S²⟩ is 2.83 in ωB97M-V), so the pure triplet's gap may differ much."}, "singlet": {"ωB97M-V": 0.32, "PBE0-D3(BJ)": 0.35, "r²SCAN-D4": 0.29, "B2GP-PLYP-D3(BJ)": 0.45, "note": "This is a mixture of spins (⟨S²⟩ is 0.74 in ωB97M-V), so the pure singlet's gap may differ much."}}, "starts_relaxed": {"by the learned potential": 42, "by DFT": 6}, "in_ωB97X-D3(BJ)": {"parts": [{"part": "Ru", "count": 1, "Hirshfeld_charge_e": -0.39, "Hirshfeld_spin": 3.83}, {"part": "acac", "count": 1, "distances_Å": {"Ru–O": [2.247, 2.247]}, "Hirshfeld_charge_e": -0.62, "Hirshfeld_spin": 0.17}], "angles_degrees": {"O–Ru–O": [83]}, "zero_point_energy_eV": 3.031, "atoms_Å": "Ru 0.000 0.000 0.000; C -2.919 -3.319 -1.123; C -2.326 -1.916 -1.039; O -1.250 -1.826 -0.396; C -3.027 -0.866 -1.680; C -2.640 0.496 -1.715; C -3.544 1.471 -2.465; O -1.618 1.007 -1.191; H -3.094 -3.694 -0.102; H -2.183 -3.989 -1.596; H -3.861 -3.356 -1.691; H -3.953 -1.131 -2.196; H -4.427 0.986 -2.908; H -2.959 1.958 -3.262; H -3.871 2.260 -1.770"}}], "notes_on_the_results": {"doubts": ["CCSD(T) is unsure, since its triples move it by 0.66 eV for e⁻ + Ru(acac) → Ru⁺ + acac + 2 e⁻.", "The quartet of Ru(acac) lies too close to its doublet to be sure of its spin.", "In ωB97M-V, Ru(acac)⁻ at the neutral's structure is a mixture of spins (⟨S²⟩ is 0.67, against 0.00 for a pure singlet), and no energy is corrected for that.", "The lowest state of Ru(acac) at the anion's structure differs from the anion's by more than one electron's orbital, so a spectrum's first strong band may be another's."]}, "run_times": ["ωB97X-D3(BJ) relaxations of a neutral species, with its vibrations, and its single points in four functionals and with spin–orbit coupling, and its ions at that structure, its Hartree–Fock orbitals and its dipole in small fields, in PySCF, 2 runs (14 to 15 atoms): 653 to 1,783 s each on 8 vCPUs (AMD EPYC).", "CCSD(T) in a quadruple-zeta basis, in PySCF, 6 runs (15 atoms): 7,890 to 14,756 s each on 32 vCPUs (AMD EPYC, Intel Xeon).", "search over the ions' shapes, conformers and spins, with the learned potential OrbMol-v2, 2 runs (14 to 15 atoms): 56 to 151 s each on 4 vCPUs (AMD EPYC, Intel Xeon).", "ωB97X-D3(BJ) relaxations of a cation, with its vibrations, and its single points in four functionals and with spin–orbit coupling, in PySCF, 2 runs (14 to 15 atoms): 431 to 1,918 s each on 8 vCPUs (AMD EPYC).", "ωB97X-D3(BJ) relaxations of an anion, with its vibrations, and its single points in four functionals and with spin–orbit coupling, in PySCF, 2 runs (14 to 15 atoms): 517 to 2,686 s each on 8 vCPUs (AMD EPYC, Intel Xeon).", "ωB97X-D3(BJ) relaxations of a neutral species, with its vibrations, and its single points in four functionals and with spin–orbit coupling, and its ions at that structure, its Hartree–Fock orbitals and its dipole in small fields, in PySCF (1 atoms): 232 s on 4 vCPUs (AMD EPYC).", "CCSD(T) in a quadruple-zeta basis, in PySCF, 3 runs (1 atoms): 30 to 47 s each on 4 vCPUs (AMD EPYC).", "ωB97X-D3(BJ) relaxations of a cation, with its vibrations, and its single points in four functionals and with spin–orbit coupling, in PySCF (1 atoms): 106 s on 4 vCPUs (AMD EPYC).", "ωB97X-D3(BJ) relaxations of an anion, with its vibrations, and its single points in four functionals and with spin–orbit coupling, in PySCF (1 atoms): 84 s on 4 vCPUs (AMD EPYC).", "CCSD(T) in a quadruple-zeta basis, in PySCF, 6 runs (14 atoms): 240 to 1,885 s each on 16 vCPUs (AMD EPYC, Intel Xeon).", "a repeat of two charges' ωB97M-V single points, for the orbital between them, in PySCF (15 atoms): 272 s on 8 vCPUs (Intel Xeon)."]}